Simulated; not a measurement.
{"property": "migration barrier of a dopant or an impurity", "host": "InGaAs2", "host_structure": "ordered zinc-blende", "guest": "Ru", "defect": "interstitial Ru", "charge": 2, "unpaired_electrons": 0, "choice_of_charge": "A rough first look in r²SCAN tried the charges +2, +1 and 0. This one was taken as the lowest of those over part of the gap. It needn't be the stable one at a given Fermi level.", "definition": "The highest point of the lowest path that was found on which the guest can travel without end in at least one direction, counted from the defect's lowest form (a form is a relaxed local minimum), at a fixed charge and spin. As for diffusion in equilibrium, the path needn't pass through that form, though a guest that starts there has to get out of it first. The guest may take a host atom's site while that atom stays beside it (within 3.3 Å for the lowest form, unless the path has a lower one, and about 4.7 Å on the way, or 0.3 Å more in the larger cell). It leaves out the energy to form the defect, and any trapping at others.", "method": "Plane-wave PAW DFT in our DFT code, on the host's r²SCAN lattice, with the supercell fixed and all atoms free. Forms were relaxed from many starts and joined by climbing-image elastic bands, in r²SCAN at 420 eV, in 64 sites with 2×2×2 k-points. The search then went on from its low forms and hops in 144 sites with one mean-value k-point. In all it took 271 relaxations and 118 bands in r²SCAN. r²SCAN's barrier is from single points on the deciding structures, at 520 eV with 2×2×2 k-points. HSE06's adds to each of those the change from r²SCAN to HSE06 in the 64-site cell, where both relaxed the forms and the bands. HSE06 had no search of its own. The barrier has no spin polarisation. Single points at 420 eV, with the searches' k-points, then tested the lowest form and the highest saddle against r²SCAN's triplet and, if that lay under 2.5 eV above, against a start with opposite spins. Warnings about magnetism can come from those. A charged cell has a uniform background, and no correction, which would nearly cancel in a barrier. There is no zero-point, thermal, spin–orbit or added dispersion term.", "known_errors": "Against measured barriers of interstitials, r²SCAN missed 13 in covalent semiconductors, mostly silicon, by 0.11 eV on average (at worst 0.75 too low); 5 of H, Li and He in TiO₂, SnO₂ and In₂O₃ by 0.42 eV on average (at worst 1.15 too low); and 10 loosely measured ones, most in nitrides, by 0.43 eV on average (at worst 1.15 too low). HSE06 did about as well. None was of a halogen or in HfO₂, ZrO₂ or Al₂O₃, and a measured barrier can include trapping or be along a harder direction. The search can miss a lower form or path. A second one, with other random starts and twice the effort, moved 3 of 97 barriers by over 0.1 eV. VASP, on the same structures, came within 0.02 eV of 18 r²SCAN barriers of closed-shell defects in hosts with a gap, on average, and 0.11 at worst.", "doubts": ["Some of these results are doubtful; see the notes after them."], "migration_barrier_eV": {"r2SCAN": 0.88, "HSE06": 1.0}, "r2SCAN_barrier_is_for_travel": "within the (0 0 1) plane", "directions": {"about": "These are r²SCAN's as relaxed, and those by extent count from form A. Directions and planes are in the conventional cell, and stand for their equivalents, which together may span more dimensions than one path does. All but the lowest had a lighter search, and so are upper bounds.", "r2SCAN_barriers_by_extent_of_travel_eV": {"within the (0 0 1) plane": 0.88, "in all three dimensions": 1.28}}, "path": {"about": "Structures and energies here are r²SCAN's as relaxed, before the final single points, and energies count from form A. A letter stands for all of a form's copies by symmetry, and a hop may be taken either way. Up to five of the lowest forms are listed, with those on the path. Other atoms than those named may lie well off their sites.", "forms": {"A": {"r2SCAN_energy_eV": 0.0, "is": "Ru between the sites. Nearest to the guest are 2 Ga at 2.62 to 2.63 Å, 5 As at 2.64 to 2.83 Å, 2 In at 2.86 Å and 1 As at 3.24 Å."}, "B": {"r2SCAN_energy_eV": 0.27, "is": "Ru on a site of Ga, with a displaced Ga atom 2.5 Å from it. Nearest to the guest are 4 As at 2.41 to 2.48 Å and 1 Ga at 2.46 Å."}, "C": {"r2SCAN_energy_eV": 0.44, "is": "Ru between the sites. Nearest to the guest are 3 As at 2.37 to 2.39 Å, 2 Ga at 2.63 Å and 1 In at 2.74 Å."}, "D": {"r2SCAN_energy_eV": 0.5, "is": "Ru on a site of In, with a displaced In atom 2.6 Å from it. Nearest to the guest are 4 As at 2.43 to 2.47 Å and 1 In at 2.61 Å."}, "E": {"r2SCAN_energy_eV": 0.58, "is": "Ru between the sites. Nearest to the guest are 1 As at 2.24 Å, 2 Ga at 2.62 Å, 3 As at 2.62 to 2.63 Å and 1 In at 2.80 Å."}}, "hops": [{"hop": 1, "between": ["A", "C"], "largest_moves": "Ru by 1.7 Å", "r2SCAN_energies_along_it_eV": [0.0, 0.33, 0.88, 0.6, 0.44], "is_the_highest": true, "its_moments_or_occupations_change_on_the_way": true}, {"hop": 2, "between": ["C", "E"], "largest_moves": "Ru by 0.9 Å", "r2SCAN_energies_along_it_eV": [0.44, 0.52, 0.77, 0.62, 0.58]}], "a_sequence_of_hops_that_repeats": [1, 2, 2, 1], "at_the_highest_saddle": "Nearest to the guest are 3 As at 2.31 to 2.48 Å, 2 Ga at 2.55 to 2.56 Å and 1 In at 2.86 Å."}, "other_spins_with_energies_over_this_lowest_form": [{"unpaired_electrons": 2, "lowest_form_eV": {"r2SCAN": 0.36, "HSE06": 0.41}, "top_of_its_path_eV": {"r2SCAN": 0.74, "HSE06": 0.81}}, {"unpaired_electrons": 4, "lowest_form_eV": {"r2SCAN_in_the_smaller_cell": 0.35}, "top_of_its_path_eV": {"r2SCAN_in_the_smaller_cell": 0.8}}], "r2SCAN_as_relaxed_by_sites_in_the_supercell_eV": {"64": 0.85, "144": 0.88, "64, for the larger cell's form and saddle": 0.85}, "structures": {"about": "The cells are the host's r²SCAN ones. The atoms are those within 4.5 Å of the guest, in Å from it, as r²SCAN relaxed them. The saddle needn't lie beside the lowest form.", "space_group": "P-4m2 (115)", "conventional_cell_ang": [[4.153, 0.0, 0.0], [0.0, 4.153, 0.0], [0.0, 0.0, 5.924]], "supercell_ang": [[12.458, 0.0, 11.847], [0.0, 12.458, 11.847], [0.0, -12.458, 11.847]], "lowest_form": ["Ru 0.00 0.00 0.00", "Ga 0.00 2.21 1.41", "Ga 0.00 -2.22 1.41", "As 0.00 0.00 2.64", "As 2.02 -1.99 -0.04", "As 2.02 1.98 -0.04", "As -2.02 -1.99 -0.04", "As -2.02 1.99 -0.04", "In -2.21 0.00 -1.81", "In 2.21 0.00 -1.81", "As 0.00 0.00 -3.24"], "highest_saddle": ["Ru 0.00 0.00 0.00", "As -0.02 -0.73 -2.20", "As 1.94 1.41 0.60", "As -1.95 1.40 0.59", "Ga 2.32 -0.85 -0.60", "Ga -2.33 -0.86 -0.60", "In -0.01 1.31 2.55", "In -0.01 -2.72 2.25", "As 2.10 -2.90 0.71", "As -2.13 -2.91 0.72", "In -0.02 1.43 -3.70", "As -0.01 3.48 -2.09", "As -0.01 -0.80 4.03", "Ga 2.03 3.54 -0.70", "Ga -2.05 3.54 -0.70"]}, "notes_on_the_results": {"doubts": ["At the highest saddle the closed shell isn't the lowest electronic state. With opposite spins free to part, and no net moment, a single point is lower in r²SCAN by 0.11 eV; in HSE06, on r²SCAN's structure in the smaller cell, by 0.11 eV; in HSE06, at its own highest saddle in the smaller cell, by 0.05 eV. In r²SCAN a state with two unpaired electrons is 0.15 eV lower than the closed shell. The barrier as calculated is the closed shell's, and so may be too high, though another hop, which wasn't tested, could limit its fall.", "If the spin changes on the way, to 2 unpaired electrons, the barrier in r²SCAN could be as low as 0.74 eV. The crossing between the spins wasn't calculated.", "If the spin changes on the way, to 2 unpaired electrons, the barrier in HSE06 could be as low as 0.81 eV. The crossing between the spins wasn't calculated."]}, "warnings_in_any_run_including_those_set_aside": {"cutoff_below_recommended": "The cutoff of 420 eV is below the recommended 500 eV.", "changed_orbitals": "An atom's p, d or f electrons moved to other orbitals or atoms between two SCF runs.", "neb_electronic_states": "The barrier may be based on energies from two different electronic states.", "neb_end_point": "The last end point is at least 0.011 eV higher than another geometry on the same side of the energy maximum, so the barrier from this end point is underestimated.", "changed_spin": "The magnetic moment of an atom or the cell changed by 0.6 Bohr magnetons between two SCF runs.", "lost_moment": "An atom or the cell lost its initial magnetic moment.", "barrier_in_doubt": "The path is highest at an end point, so it has no barrier, to the accuracy of force_tolerance."}, "run_times": ["a first look at one charge, with several r²SCAN relaxations side by side, in our DFT code (65 atoms): 3,013 s on 16 vCPUs (AMD EPYC).", "a stretch of the search, which is many r²SCAN relaxations and elastic bands, in our DFT code, 9 runs (65 to 145 atoms): 1,056 to 8,162 s each on 16 vCPUs (AMD EPYC).", "r²SCAN single point, in our DFT code, 12 runs (65 atoms): 45 to 168 s each on 16 vCPUs (AMD EPYC).", "a stretch of the search, which is many r²SCAN relaxations and elastic bands, in our DFT code, 14 runs (65 to 145 atoms): 1,746 to 8,233 s each on 32 vCPUs (AMD EPYC, Intel Xeon).", "r²SCAN single point, at the higher cutoff and on the finer mesh, in our DFT code, 6 runs (145 atoms): 296 to 737 s each on 16 vCPUs (AMD EPYC).", "relaxations in r²SCAN and then in HSE06, in our DFT code, 3 runs (65 atoms): 485 to 1,492 s each on 16 vCPUs (AMD EPYC).", "elastic bands in r²SCAN and then in HSE06, with their ends' relaxations, in our DFT code, 2 runs (65 atoms): 2,123 to 2,553 s each on 16 vCPUs (AMD EPYC).", "HSE06 single point, in our DFT code, 2 runs (65 atoms): 467 to 808 s each on 16 vCPUs (AMD EPYC).", "r²SCAN single points that test a closed shell against spin-polarised states, in our DFT code (145 atoms): 771 s on 16 vCPUs (AMD EPYC).", "r²SCAN and HSE06 single points that test a closed shell against spin-polarised states, in our DFT code, 2 runs (65 atoms): 1,884 to 2,305 s each on 16 vCPUs (AMD EPYC).", "r²SCAN and HSE06 single points that test a closed shell against spin-polarised states, in our DFT code, 2 runs (65 atoms): 1,329 to 1,709 s each on 32 vCPUs (AMD EPYC).", "elastic bands in r²SCAN and then in HSE06, with their ends' relaxations, in our DFT code, 2 runs (65 atoms): 2,917 to 7,830 s each on 32 vCPUs (AMD EPYC, Intel Xeon).", "HSE06 single point, in our DFT code (65 atoms): 760 s on 32 vCPUs (AMD EPYC)."]}